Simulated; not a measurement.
{"formula": "La3IrGa3Ge2", "space_group": "P-62m", "property": "optical response and colour of a metal", "method": {"name": "r²SCAN", "program": "dft", "known_error": "In our tests on 21 metals, its reflectance near 633 nm missed the measured one by 4 percentage points in the median, but by 19 to 28 in copper, TiN and AuAl₂, and in an earlier test by 38 in VN."}, "notes": ["The spectrum is that of independent particles, without local fields or spin–orbit coupling. The free electrons' damping isn't calculated, but taken as 0.1 eV. The transitions between bands are smeared by 0.1 eV, and their lifetimes, which would smooth peaks and dips, are left out.", "A reflectance is a flat surface's at normal incidence, and the colour is that of its mirror reflection in daylight. They and ε are means over polarisations. The film is free-standing and has that mean ε, and the sunlight is AM1.5G. The sphere is far smaller than the wavelength, and a value for a range is a mean over photon energy. The dip is the lowest clear local minimum from 390 to 750 nm, and its place is only rough.", "r²SCAN misplaces the f levels of La, so the transitions from or to them are unreliable.", "The lowest plasmon is taken as the first energy at which ε₁ rises through zero with an ε₂ under 2, or under 5 if that zero is sharp. The strongest peak of energy loss can lie far higher. Over 8 eV ε₁ often grazes zero, so the plasmon can be many eV wide, and another zero could have counted. Its energy hasn't been tested against measurement."], "structure": {"cell": {"a": 7.323, "c": 4.351}, "sites": [["La", "3f", 0.4069, 0, 0], ["Ir", "1a", 0, 0, 0], ["Ga", "3g", 0.7812, 0, 0.5], ["Ge", "2d", "1/3", "2/3", 0.5]], "relaxed_in": "r²SCAN", "starting_structure": "a calculated one from the Alexandria database"}, "values": {"unscreened_plasma_energy_of_free_electrons_eV": 2.57, "least_unscreened_plasma_energy_over_polarisations_eV": 2.28, "polarisation_of_plasmon_and_onset": "along c", "lowest_plasmon_eV": 13.93, "interband_onset_eV": null, "reflectance_percent": {"450 nm": 52, "550 nm": 53, "633 nm": 50, "650 nm": 51}, "permittivity_at_633_nm": {"ε1": 11, "ε2": 23}, "dip_in_reflectance": {"wavelength_nm": 630, "reflectance_percent": 50}, "interband_ε2": {"0.5 eV": 6.9, "0.75 eV": 13, "1 eV": 16, "1.25 eV": 25, "1.5 eV": 27, "2 eV": 23, "3 eV": 21, "5 eV": 7.9}, "colour_CIELAB": {"L*": 78, "a*": -2, "b*": 0, "C*": 2}, "sunlight_absorbed_by_an_opaque_piece_percent": 48, "daylight_through_a_10_nm_film_percent": 18, "width_of_hyperbolic_range_eV": 0.0, "absorption_of_a_small_sphere_in_water_um2_per_um3": {"400 to 700 nm": 10, "700 to 1350 nm": 3.1}, "mean_interband_ε2_from_800_to_2500_nm": 18}, "ground_state": {"method": "r²SCAN", "program": "dft", "energy_above_hull_meV_per_atom": 43, "magnetic_order": "none"}, "notes_on_the_results": {"notes": ["The free electrons' plasma energy is 2.57 eV (2.3 across c and 3.1 along c). The plasmon is given for light polarised along c, where the crystal conducts best. That polarisation's ε₁ first rises through zero at 0.51 eV, but with an ε₂ of 10 that is too damped to count as a plasmon. The lowest zero that is sharp, or has little loss, is the plasmon at 13.93 eV.", "Up to 8 eV, the mean ε₂ of the transitions between bands has a local peak of 29 at 1.6 eV. For light polarised along c, the ε₂ of the transitions between bands is already over 1 at 0.3 eV, the lowest energy that is looked at, so no onset is given. A clear window, in which it stays under 1 just above the plasmon, is looked for only where the plasmon lies under 5 eV.", "At 633 nm, by axis, ε is 13 + 27i across c and 6.4 + 14i along c. Depending on the polarisation, it reflects 54% across c and 42% along c, a contrast of 12 points.", "The absorption of a small sphere of it in water has no strong, clear peak between 0.5 and 5 eV, but rises to 61 μm² per μm³ by 5 eV. The sphere's plasmon needs ε₁ near −3.5 and a small ε₂.", "From 5.03 eV to 5.42 eV, ε₁ is negative for one polarisation and positive for another, and that is the widest of several such stretches. But to count as hyperbolic it has to be larger in size than ε₂ in both, and no such range is 0.05 eV wide. Within that stretch it comes nearest at 5.28 eV, where ε is −4.6 + 6.8i across c and 0.69 + 8.5i along c."]}, "run_times": {"this_property": ["r²SCAN single point with independent-particle optics (9 atoms, 360 k-points, 160 bands, k·p interpolation between the k-points): 2.0 min on 4 vCPUs (AMD EPYC)."]}}